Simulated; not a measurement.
{"formula": "HgS", "space_group": "P6_3/m", "property": "electric field gradients and quadrupole couplings", "method": {"name": "r²SCAN+rVV10", "program": "dft", "known_error": "These runs use's own PAW data, which differ from the ground state's."}, "notes": ["The gradients are for atoms at rest. Vzz is the tensor's principal value of largest size. A coupling is the size of eQVzz/h, for the isotope's tabulated quadrupole moment Q (Stone, IAEA, INDC(NDS)-0833, 2021).", "Spin–orbit coupling is left out, which can move the gradients at and beside Hg. In our tests it moved some heavy elements' by next to nothing, and Bi's in Bi₂Se₃ by over half.", "We haven't compared a gradient at Hg with measurement, so the known error doesn't cover it."], "caution": "The crystal's structure or ground state is in some doubt; see the notes after the results.", "structure": {"cell": {"a": 10.221, "c": 4.07}, "sites": [["Hg", "6h", 0.0651, 0.3706, 0.25], ["S", "6h", 0.0975, 0.6749, 0.25]], "relaxed_in": "r²SCAN+rVV10", "starting_structure": "a calculated one from the Alexandria database"}, "values": {"sites": {"Hg": {"Vzz_1e21_V_per_m2": 47.6, "asymmetry": 0.33, "Vzz_axis": "at right angles to c", "isotope": "201Hg", "quadrupole_coupling_size_MHz": 445, "highest_NQR_line_MHz": 227}, "S": {"Vzz_1e21_V_per_m2": -6.76, "asymmetry": 0.49, "isotope": "33S", "quadrupole_coupling_size_MHz": 11.4, "highest_NQR_line_MHz": 5.9}}}, "ground_state": {"method": "r²SCAN+rVV10", "program": "dft", "energy_above_hull_meV_per_atom": 139, "magnetic_order": "none"}, "notes_on_the_results": {"notes": ["The remaining notes are on the crystal's structure and ground state.", "The crystal lies 139 meV per atom above another structure of this formula, a measured one (COD 9012082) in space group P3_221.", "In r²SCAN+rVV10, a gap as narrow as this crystal's is often half the real one, or less."]}, "run_times": {"this_property": ["r²SCAN+rVV10 single point with electric field gradients (12 atoms, 784 k-points): 43 s on 4 vCPUs (Intel Xeon).", "r²SCAN+rVV10 single point with electric field gradients on a coarser k-mesh as a check (12 atoms, 300 k-points): 20 s on 4 vCPUs (Intel Xeon).", "Together these used 4.2 vCPU-minutes."]}}